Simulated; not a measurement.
{"formula": "Ba2MnTe2F2", "space_group": "P-4m2", "property": "magnetic ordering temperature, exchange couplings and magnons", "method": {"name": "r²SCAN linear response, with a classical Monte Carlo", "program": "The DFT code and UppASD 6.0.2", "known_error": "On insulators it came within a fifth of the measured ordering temperature for 10 of 16 in our first test, but within a quarter for only 3 of 11 in a second, where it gave 0.5 to 5 times the measured one."}, "notes": ["The spins are turned slightly, with all the electrons free to relax, and the energy is mapped on E = −Σ J e·e over pairs of unit vectors, so a positive J favours parallel spins.", "The magnons are from linear spin-wave theory without anisotropy.", "The response is on a k-mesh of 75 points, with 152 empty bands and a smearing of 0.05 eV.", "The Curie–Weiss temperature is much rougher than an ordering temperature, and can have the wrong sign where couplings compete.", "A coupling's neighbours are the number of such pairs that an atom of its first site has, on average.", "With the same couplings, quantum spins S would have mean-field and Curie–Weiss temperatures (S + 1)/S times as large as these classical ones.", "For Cr, Mn, Fe and Ni, r²SCAN's couplings are about 1.1 to 1.7 times too strong (judging by Alaei et al., arXiv:2504.15764). Classical spins order too low, which partly hides that in the temperature.", "The values leave out spin–orbit coupling.", "The remaining notes are on the crystal's structure and ground state.", "Without a U, the gap in r²SCAN+rVV10 of a compound with moments on an open d shell can be several times too narrow.", "r²SCAN+rVV10 can choose the wrong magnetic order, or give one to a crystal that really has none."], "caution": "Some of these results are doubtful; see the notes after them.", "structure": {"cell": {"a": 4.446, "c": 9.55}, "sites": [["Ba", "2g", 0, 0.5, 0.3496], ["Mn", "1a", 0, 0, 0], ["Te", "2g", 0, 0.5, 0.8341], ["F", "1c", 0.5, 0.5, 0.5], ["F", "1d", 0, 0, 0.5]], "relaxed_in": "r²SCAN+rVV10", "starting_structure": "a calculated one from the Open Quantum Materials Database"}, "values": {"neel_temperature_K": 118, "mean_field_temperature_K": 286, "curie_weiss_temperature_K": -278, "model_keeps_the_order": true, "magnon_bandwidth_meV": 32, "fastest_magnon_speed_km_per_s": 14, "slowest_magnon_speed_km_per_s": 0.91, "mean_spins_with_what_they_induce_μB": {"Mn": 4.86}, "chief_couplings": [{"pair": "Mn–Mn", "distance_Å": 4.45, "neighbours": 4, "spins": "opposed", "J_meV": -18.2}, {"pair": "Mn–Mn", "distance_Å": 6.29, "neighbours": 4, "spins": "parallel", "J_meV": 0.5}, {"pair": "Mn–Mn", "distance_Å": 8.89, "neighbours": 4, "spins": "parallel", "J_meV": -0.32}, {"pair": "Mn–Mn", "distance_Å": 9.55, "neighbours": 2, "spins": "opposed", "J_meV": -0.01}]}, "ground_state": {"method": "r²SCAN+rVV10", "program": "dft", "energy_above_hull_meV_per_atom": 0, "magnetic_order": "antiferromagnetic"}, "notes_on_the_results": {"notes": ["In this calculation it is an insulator.", "All of one atom's couplings add up to: Mn +73.9 meV. In such a sum each counts as positive where it favours this order. The model fades them out between 7 and 14 Å, and each sum is of the faded ones, though the chief couplings are given whole. In the model, parallel spins lie 73 meV per spin above this order, with the structure held.", "In the model this order is stable against every small turn, so no spiral, canting or other order lies lower.", "In one direction its order has next to no stiffness, since its layers or chains are hardly coupled or since couplings cancel, and a lone layer or chain of such spins never quite orders. So the Monte Carlo's figure is only an estimate: the temperature at which the order spreads across the finite sample that was simulated, or across one of its layers. Whether and where the real crystal orders would depend on its anisotropy and on quantum fluctuations, which are left out."]}, "run_times": {"this_property": ["r²SCAN single point (14 atoms, 36 k-points, spin-polarised, light settings): 17 s on 4 vCPUs (AMD EPYC).", "r²SCAN single point with exchange couplings (14 atoms, 75 k-points, spin-polarised): 2.1 min on 16 vCPUs (AMD EPYC).", "UppASD, classical Heisenberg Monte Carlo temperature scan with the model's ground state and spin waves (2 spins and 70 couplings per cell, supercells of some thousands of spins): 76 s on 16 vCPUs (AMD EPYC).", "Together these used 55 vCPU-minutes."]}}